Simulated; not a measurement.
{"formula": "MgWRh6", "space_group": "P4/mmm", "property": "relaxed structure and formation energy", "method": {"name": "r²SCAN", "program": "dft", "known_error": "On alloys and other crystals with few anions or none in our tests, it missed measured formation enthalpies by 0.05 eV per atom and volumes by 1.5% on average. Its competing phases and elements may have used one too. Put on one zero, their energies agreed within 0.13 meV per atom in nine of ten, but about one magnetic run in fifty ended in another state."}, "notes": ["A learned potential took the relaxation's first steps, and DFT finished it. No distortion of lower symmetry was looked for, except any that an order of spins or orbitals brings, so the crystal may be unstable against one.", "The values with spin–orbit coupling rest on a further run, with no atom moved. All the others leave it out.", "The hull is built from a list of measured and predicted phases of these elements, in the same method. Most of those were relaxed by a learned potential and then loosely by DFT, which in a few left the potential's cell as it was.", "In our tests the cohesive energies of 22 transition metals missed by 0.4 eV per atom on average, and a compound carries its elements' errors in proportion.", "The states at the Fermi level are averaged over about 0.1 eV.", "A label such as Rh1 counts that element's sites, in the structure's order.", "The formation energy is relative to hcp Mg, bcc W and fcc Rh.", "Our list of phases has no other structure of this formula, so none was compared."], "values": {"formation_energy_eV_per_atom": -0.296, "energy_above_hull_meV_per_atom": 0, "cohesive_energy_eV_per_atom": 5.59, "band_gap_eV": 0.0, "states_at_fermi_level_per_eV_per_atom": 0.81, "unenhanced_sommerfeld_coefficient_mJ_per_K2_per_mol_of_atoms": 1.92, "density_g_per_cm3": 12.14, "volume_Å3_per_atom": 14.11, "magnetic_order": "none", "formation_energy_with_spin_orbit_eV_per_atom": -0.29, "band_gap_with_spin_orbit_eV": 0.0, "states_at_fermi_level_with_spin_orbit_per_eV_per_atom": 0.82, "dimensions_of_bonding": 3, "is_polar": false, "nearest_neighbours_Å": {"Rh–Rh": 2.66, "W–Rh": 2.68, "Mg–Rh": 2.72}, "neighbours": {"Mg": "12 Rh (4 at 2.72 and 8 at 2.74 Å) [cuboctahedron]", "W": "12 Rh (8 at 2.68 and 4 at 2.72 Å) [cuboctahedron]", "Rh1": "8 Rh at 2.71 Å, 2 Mg at 2.72 Å and 2 W at 2.72 Å [cuboctahedron]", "Rh2": "8 Rh (2 at 2.66, 4 at 2.71 and 2 at 2.79 Å), 2 W at 2.68 Å and 2 Mg at 2.74 Å [cuboctahedron]"}, "shortest_distances_of_other_pairs_Å": {"Mg–Mg": 3.81, "W–W": 3.81, "Mg–W": 3.85}, "lowest_mixture_of_other_formulas": [{"formula": "WRh5", "space_group": "Cmmm", "share_of_atoms": 0.4, "formation_energy_eV_per_atom": -0.202, "structure_is_from": "Alexandria"}, {"formula": "WRh8", "space_group": "I4/mmm", "share_of_atoms": 0.3, "formation_energy_eV_per_atom": -0.15, "structure_is_from": "Alexandria"}, {"formula": "Mg5WRh6", "space_group": "Immm", "share_of_atoms": 0.3, "formation_energy_eV_per_atom": -0.507, "structure_is_by_analogy": true}], "energy_above_that_mixture_meV_per_atom": -18}, "structure": {"cell": {"a": 5.442, "c": 3.813}, "sites": [["Mg", "1a", 0, 0, 0], ["W", "1c", 0.5, 0.5, 0], ["Rh", "2f", 0, 0.5, 0], ["Rh", "4k", 0.2561, 0.2561, 0.5]], "relaxed_in": "r²SCAN", "before_relaxation": {"source": "a guess, made by putting other elements into another crystal's structure, and relaxing or resizing it with learned potentials", "space_group": "P4/mmm", "cell": {"a": 5.437, "c": 3.813}, "sites": [["Mg", "1a", 0, 0, 0], ["W", "1c", 0.5, 0.5, 0], ["Rh", "2f", 0, 0.5, 0], ["Rh", "4k", 0.2548, 0.2548, 0.5]]}}, "notes_on_the_results": {"notes": ["The relaxed crystal is itself among the listed phases, one built by analogy with a form of ScWRh₆.", "No lower state came from starting with parallel or opposed spins."]}, "run_times": {"relaxation_and_ground_state": ["The learned potential PET-MAD, first guess at the structure, which DFT may not use (8 atoms): 7 s on 4 vCPUs (Intel Xeon).", "r²SCAN single point, 17 runs: from 7 s (8 atoms, 300 k-points, light settings) to 50 s (16 atoms, 150 k-points, spin-polarised, light settings) on 4 vCPUs, summing to 6.0 min.", "r²SCAN relaxation (8 atoms, 320 k-points, 5 steps): 21 s on 4 vCPUs (Intel Xeon).", "r²SCAN single point with band energies (8 atoms, 350 k-points, bands at 198 k-points): 18 s on 4 vCPUs (AMD EPYC).", "r²SCAN single point with density of states (8 atoms, 250 k-points, 2,000-point k-mesh for the density of states): 16 s on 4 vCPUs (AMD EPYC).", "r²SCAN+SOC single point with density of states (8 atoms, 250 k-points, 2,000-point k-mesh for the density of states): 22 s on 16 vCPUs (AMD EPYC).", "Together these used 34 vCPU-minutes."]}}